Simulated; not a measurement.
{"formula": "YScNpO6", "space_group": "P-31c", "property": "magnetic ordering temperature, exchange couplings and magnons", "method": {"name": "r²SCAN+U (U = 1 eV on Np) fit to collinear orders' energies, with a classical Monte Carlo", "program": "The DFT code and UppASD 6.0.2", "known_error": "Our tests had too few crystals with such spins to give its error."}, "notes": ["These values belong to the calculated collinear order, which may well not be the real one, and another order would have others.", "The couplings are from the energies of collinear orders, with the relaxed crystal held. 10 runs were made, in cells of up to 36 atoms. The k-meshes have 24 to 48 points.", "The Curie–Weiss temperature is much rougher than an ordering temperature, and can have the wrong sign where couplings compete.", "With the same couplings, quantum spins S would have mean-field and Curie–Weiss temperatures (S + 1)/S times as large as these classical ones.", "With a U the couplings and magnons may still be too strong. Classical spins order too low, which can hide that in the temperature.", "The remaining notes are on the crystal's structure and ground state.", "The ground state's moments on neptunium are the spins alone, without the orbital moments that spin–orbit coupling brings. The real moments on neptunium, and their order, may be quite different, or they may vanish.", "With spin–orbit coupling a gap in r²SCAN+U is usually too narrow, so it needn't be nearer the real one than the gap without.", "r²SCAN+U can choose the wrong magnetic order, or give one to a crystal that really has none."], "caution": "Some of these results are doubtful; see the notes after them.", "structure": {"cell": {"a": 5.49, "c": 9.485}, "sites": [["Y", "2b", 0, 0, 0], ["Sc", "2c", "1/3", "2/3", 0.25], ["Np", "2d", "2/3", "1/3", 0.25], ["O", "12i", 0.0065, 0.3529, 0.6361]], "relaxed_in": "r²SCAN+U (U = 1 eV on Np)", "starting_structure": "a calculated one from the Alexandria database"}, "values": {"curie_temperature_K": null}, "ground_state": {"method": "r²SCAN+U", "program": "dft", "energy_above_hull_meV_per_atom": 36, "magnetic_order": "ferromagnetic", "kind_of_order_is_decided_in_this_method": false}, "notes_on_the_results": {"notes": ["Because of the f moments of Np, none of the figures below is given as a value.", "They are fitted to E = −Σ J e·e over pairs of unit vectors, so a positive J favours parallel spins. There are 3 couplings, out to 7.9 Å, which take in those of longer bonds. The fit misses the energies by 0.00 meV per spin, where those energies span 0.71 meV per spin. The spins are Np 1.0 μB, by the orders' net moments. Spin–orbit coupling is left out, and the functional describes the f moments of Np badly, so what follows may be far from the truth.", "The chief couplings in meV, each with the first atom's number of such neighbours: Np–Np +0.12 (6 at 5.49 Å), +0.06 (6 at 5.70 Å), −0.03 (6 at 7.92 Å).", "All of one atom's couplings add up to: Np +0.88 meV.", "In the model this order is stable against every small turn, so no spiral, canting or other order lies lower.", "In a classical Monte Carlo (UppASD) it orders at 2.4 K, against 3.4 K in mean field. The Curie–Weiss temperature is +3.4 K for these classical spins.", "Magnons, by UppASD's linear spin-wave theory without anisotropy: their band is 2.8 meV wide, and the stiffness D of ħω = Dq² is 6.5 meV Å², the geometric mean of three principal values that run from 3.3 to 9.1. That is an exchange stiffness A of 0.02 pJ/m.", "The remaining notes are on the crystal's structure and ground state.", "The magnetic order is undecided, since the lowest states are too close to rank with confidence.", "The gap depends on the order: in r²SCAN+U and on the same k-points, another state, with opposed spins and no net moment, has a gap that is 0.10 eV wider."]}, "run_times": {"this_property": ["r²SCAN+U single point, 2 runs (18 atoms, 48 k-points, spin-polarised): 34 to 54 s each on 4 vCPUs (Intel Xeon).", "r²SCAN+U single point, 8 runs (36 atoms, spin-polarised): from 17 s (48 k-points) to 53 s (24 k-points) on 16 vCPUs (Intel Xeon), summing to 5.5 min.", "UppASD, classical Heisenberg Monte Carlo temperature scan with the model's ground state and spin waves (2 spins and 18 couplings per cell, supercells of some thousands of spins): 25 s on 16 vCPUs (AMD EPYC).", "Together these used 1.7 vCPU-hours."]}}